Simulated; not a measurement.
{"formula": "CuCrO2", "space_group": "R-3m", "property": "surface energy and band edges", "of": {"face": "(0 1 -1 5)", "terminations": ["Cu, with CrO2 at 1.03 Å beneath it as cut", "CrO2, with Cu at 1.03 Å beneath it as cut"]}, "method": {"name": "r²SCAN+U (U = 1 eV on Cr) on a slab", "program": "dft"}, "notes": ["The cut breaks 9.4 Cr–O (1.99 Å) and 4.7 Cu–O (1.84 Å) bonds per nm², for the two new faces together.", "The slab's two sides differ, so its energy and stress are their means, and any pair of numbers is in the order of the terminations.", "With a U, the d or f electrons at a face may have several states, and no other was sought.", "The slab is bare and stoichiometric. A learned potential (PET-OMat) chose its cut.", "The remaining notes are on the crystal's structure and ground state.", "In our tests on oxides, the gap in r²SCAN with a U missed measured ones by 0.5 eV on average, and was about as often too wide as too narrow.", "r²SCAN+U can choose the wrong magnetic order, or give one to a crystal that really has none."], "caution": "Some of these results are doubtful; see the notes after them.", "values": {"mean_surface_energy_J_per_m2": null, "ionisation_energy_eV": null, "electron_affinity_eV": null}, "structure": {"cell": {"a": 2.972, "c": 17.095}, "sites": [["Cu", "3a", 0, 0, 0], ["Cr", "3b", 0, 0, 0.5], ["O", "6c", 0, 0, 0.1074]], "relaxed_in": "r²SCAN+U (U = 1 eV on Cr)", "starting_structure": "a measured one from the Crystallography Open Database", "slab": {"atoms": 72, "thickness_A": 18.5, "surface_cell": {"a": 5.93, "b": 7.3, "gamma": 101.6}}}, "ground_state": {"method": "r²SCAN+U", "program": "dft", "energy_above_hull_meV_per_atom": 0, "magnetic_order": "antiferromagnetic"}, "notes_on_the_results": {"notes": ["As cut, the slab has an electric field inside, from a polar cut or from charge that passes between its sides, and it wasn't relaxed. Another termination of this face needn't have one. Such a field tilts a slab's levels, and makes its energy depend on its thickness. So its figures are unreliable, and none is given as a value.", "The remaining notes are on the crystal's structure and ground state.", "In its magnetic order, a distortion strains the crystal by up to 0.7%, which is averaged out in the structure that is given."], "on_the_method": {"known_error": "None applies, since it gives no value."}}, "run_times": {"this_property": ["The learned potential PET-OMat, first guess at the structure, which DFT may not use (8 atoms): 7 s on 4 vCPUs (Intel Xeon).", "The learned potential PET-OMat, screening and relaxations of candidate slabs, 3 runs (at most 96 atoms): from 30 s (1 face) to 2.6 min (12 faces) on 16 vCPUs, summing to 4.9 min.", "r²SCAN+U relaxation in a fixed cell, 6 runs (spin-polarised, cell with vacuum): from 23 s (24 atoms, 18 k-points, 4 steps) to 6.3 min (144 atoms, 6 k-points, 4 steps) on 16 vCPUs (AMD EPYC), summing to 12 min.", "r²SCAN+U single point, 9 runs (spin-polarised): from 26 s (24 atoms, 28 k-points, cell with vacuum) to 4.8 min (144 atoms, 6 k-points, cell with vacuum) on 16 vCPUs (AMD EPYC), summing to 14 min.", "r²SCAN+U single point, 6 runs (spin-polarised): from 8 s (8 atoms, 140 k-points) to 39 s (32 atoms, 9 k-points, cell with vacuum) on 4 vCPUs (AMD EPYC), summing to 2.0 min.", "r²SCAN+U single point (72 atoms, 80 k-points, spin-polarised, cell with vacuum): 5.0 min on 32 vCPUs (AMD EPYC).", "r²SCAN+U single point with band energies, 3 runs (spin-polarised, cell with vacuum): from 96 s (48 atoms, 16 k-points, bands at 38 k-points) to 14 min (144 atoms, 6 k-points, bands at 17 k-points) on 16 vCPUs (AMD EPYC), summing to 18 min.", "r²SCAN+U single point with band energies (8 atoms, 80 k-points, bands at 1 k-point, spin-polarised): 7 s on 4 vCPUs (AMD EPYC).", "HSE06 single point with band energies, 2 runs (8 atoms, 80 k-points, spin-polarised): 12 s (bands at 2 k-points) and 28 s (bands at 7 k-points) on 16 vCPUs (AMD EPYC).", "HSE06 single point, 2 runs (spin-polarised, cell with vacuum): 7.8 min (24 atoms, 15 k-points) and 19 min (32 atoms, 9 k-points) on 16 vCPUs (AMD EPYC).", "HSE06 single point (96 atoms, 4 k-points, spin-polarised, cell with vacuum): 4.9 h on 32 vCPUs (Intel Xeon).", "Together these used 178 vCPU-hours.", "These runs were for 4 cuts of its faces together."]}}